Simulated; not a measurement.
{"material": "amorphous SiO₂/largely crystalline HfO₂ with an oxide layer of 75% C and 25% Dy", "family": "dipole layers between amorphous silica and largely crystalline hafnia", "design": {"dopant": "Dy", "codopant": "C", "share": 75}, "added_cations_1e14_per_cm2": {"C": 5.44, "Dy": 1.81}, "method": "Learned potentials made this structure. NEP89 quenched the two films, and PET-MAD relaxed them, and then, with every mass set to 25 u, melted the middle of the stack at 5000 K, held it at 3200 K for 4.5 ps, cooled it to 1400 K in 9 ps and then to 100 K, and relaxed it. r²SCAN in our DFT code at 500 eV (PAW, Γ point, dipole correction) then relaxed it for up to 12 steps, towards 0.12 eV/Å. Atoms tagged 0 stayed where the potentials put them, and those tagged 2 moved as one body. The undoped stacks' and crystalline oxides' values were calculated beforehand in our DFT code, with the same PAW files. A threshold shift is the vacuum step of a blank, which is the same stack with a layer of HfO₂, less this stack's. The learned potential is poor for open 4f shells, so it melted Y in place of Dy, and only the DFT relaxation tells the two apart. There Dy is trivalent, with its 4f electrons held in the core, so their levels are left out of the gap. In trials with C alone, no chain of bonds joined the silica to the hafnia in 12 of 16 cells. The shift of such a cell is that of two separate faces with the oxide between them, and not of a bonded gate stack. About half of the carbon was free CO₂.", "check_against_measurements": "This method missed its check: for six elements, differences between mean shifts were 0.32 V off, where 0.25 was allowed and predicting no change gives 0.44. That supports a large change's direction, and not its size. The other quantities are unchecked. No measured shift was compared for C. Measured with Dy alone, in other stacks: about −0.25 V from a 1 nm cap, of which an unknown share reached the interface (Van Elshocht et al., Journal of Vacuum Science and Technology B 27, 209, 2009).", "limits": "There is no silicon channel, gate metal or fixed charge, and the layer was put at the interface by hand. The potentials have no explicit long-range electrostatics. PET-MAD's energies favour large dipoles more than r²SCAN's do, so it probably exaggerates differences between layers. The slab's free faces can set its gap. The melt's height is fixed by an assumed volume for each oxide, which the added thickness mostly repeats.", "note": "This is one small glass. Its step scatters from glass to glass by 0.6 to 1.2 V, depending on the layer, so only the mean of many is a prediction. A state's shares are as our DFT code divides it among the atoms, and another division would give other shares.", "caution": "Some of these results are doubtful; see the notes after them.", "zero_of_the_shifts": "The blank only adds HfO₂ to HfO₂, which should shift nothing, yet its vacuum step lies 0.26 ± 0.05 V from that of the stack with no layer, for an unknown cause. So the zero of these shifts is unsure by about that much, and those from the blank were mostly more negative than the measured ones.", "r2SCAN": {"vacuum_step_hafnia_less_silica_eV": -2.296, "slab_gap_eV": 2.535, "highest_filled_state_shares": {"Si": 0.04, "O": 0.96, "Hf": 0.0, "C": 0.0, "Dy": 0.0}, "lowest_empty_state_shares": {"Si": 0.0, "O": 0.42, "Hf": 0.58, "C": 0.0, "Dy": 0.0}, "threshold_shift_V": 1.136, "largest_force_left_eV_per_angstrom": 0.884, "dopants": {"C": {"effective_coordination_number": 2.59, "oxygen_bond_angstrom": 1.24, "share_of_its_oxygens_on_Si": 0.0, "share_of_its_oxygens_on_Hf": 0.62}, "Dy": {"effective_coordination_number": 6.66, "oxygen_bond_angstrom": 2.333, "share_of_its_oxygens_on_Si": 0.36, "share_of_its_oxygens_on_Hf": 0.57}}, "Si_O_Si_bridges": 47, "oxygens_on_one_Si": 4, "O_O_bonds": 0}, "structure_from_the_learned_potentials": {"cell_angstrom": [10.5, 10.5, 31.0], "elements": "Si Si O O Si O Si O Si Si O O O O O O Si O O Si O O Si O O O O O Si O O O O Si O O Si Si O O Si O Si Si O O Si Si O O O O O O Si O O O O O O O Si O O Si O Si Si O O Si O O O O O O Hf O Hf O O O Hf O O O O O O O Hf O O Hf O O O Hf O Hf Hf Hf Hf O Hf O Hf Hf O Hf O O O O O Hf O O Hf Hf O O Hf Hf O O O O O O O O O Hf Hf O O O Hf O Hf Hf C O C C C O O O C O O O O Dy O O O Dy O C O O O", "tags": "01010000111000011101111001001111111001100001110001010110001110011110111022211112211121111122122211112122122121122121211221212111121112221121111211111111111111111111111", "positions_angstrom": [[4.026, 0.804, 6.464], [7.29, 3.348, 12.279], [7.85, 9.579, 5.618], [7.816, 4.0, 8.913], [6.425, 9.243, 6.376], [7.815, 1.216, 8.832], [9.622, 6.257, 6.293], [5.628, 2.714, 9.112], [3.446, 7.707, 12.651], [2.462, 2.801, 10.971], [10.371, 5.65, 12.107], [0.784, 2.546, 5.773], [5.471, 4.987, 5.825], [0.204, 5.222, 5.593], [9.85, 6.064, 7.912], [8.095, 6.572, 9.969], [7.222, 2.573, 9.45], [2.465, 10.067, 10.078], [6.724, 6.075, 7.885], [7.166, 5.458, 9.263], [10.172, 4.296, 9.884], [3.477, 3.942, 10.431], [10.286, 4.123, 11.491], [9.876, 7.841, 5.946], [8.093, 5.905, 5.784], [4.813, 0.319, 11.516], [2.8, 4.302, 5.713], [1.184, 4.244, 7.786], [6.738, 6.455, 12.754], [6.262, 2.562, 16.314], [1.233, 6.305, 9.772], [2.04, 1.986, 9.626], [5.174, 8.767, 15.381], [4.719, 4.056, 9.418], [5.743, 5.172, 10.011], [3.598, 0.368, 7.998], [8.024, 10.09, 8.742], [0.748, 6.799, 11.274], [5.157, 6.699, 12.791], [4.524, 2.376, 6.308], [1.084, 0.961, 6.076], [5.212, 10.276, 5.992], [9.383, 9.387, 6.188], [8.507, 7.892, 10.828], [9.169, 3.51, 12.508], [3.165, 2.031, 12.195], [1.238, 4.073, 6.174], [2.177, 0.593, 8.786], [4.113, 4.438, 7.965], [5.666, 2.922, 12.057], [6.049, 7.687, 5.977], [3.353, 7.126, 14.222], [2.629, 0.649, 5.596], [10.116, 7.953, 11.078], [5.814, 2.87, 14.797], [6.734, 9.429, 7.978], [9.28, 9.691, 7.793], [1.032, 0.646, 7.664], [7.719, 2.462, 10.973], [1.169, 3.369, 11.724], [2.051, 7.025, 12.107], [10.432, 10.447, 5.495], [4.257, 4.004, 6.408], [4.951, 4.234, 14.675], [7.29, 5.025, 12.16], [3.586, 9.711, 11.276], [8.142, 9.324, 10.158], [0.467, 5.274, 8.806], [4.719, 1.664, 12.463], [7.664, 7.673, 12.205], [4.126, 8.185, 11.111], [6.55, 6.152, 6.291], [5.404, 9.801, 24.693], [7.869, 8.382, 23.35], [2.854, 9.924, 24.806], [10.485, 9.514, 20.268], [5.439, 7.995, 19.493], [7.365, 7.095, 17.074], [2.114, 2.95, 18.041], [10.377, 9.952, 24.849], [9.705, 1.378, 24.496], [0.321, 7.936, 17.878], [0.071, 8.207, 22.712], [7.047, 6.231, 14.366], [9.472, 4.715, 24.363], [8.231, 8.459, 19.158], [7.756, 9.856, 15.745], [2.859, 6.575, 20.994], [5.299, 5.053, 19.622], [10.42, 5.195, 22.613], [2.965, 6.582, 24.734], [7.893, 4.53, 23.179], [3.798, 1.17, 20.976], [0.469, 3.041, 24.643], [8.338, 6.408, 24.824], [6.625, 9.986, 23.123], [10.097, 6.532, 20.044], [2.682, 8.4, 19.078], [5.229, 5.149, 22.623], [9.01, 6.879, 18.032], [5.433, 1.326, 22.887], [3.812, 8.473, 20.807], [4.108, 8.264, 24.245], [1.798, 3.037, 23.117], [6.639, 9.743, 19.408], [2.621, 8.291, 22.83], [1.51, 9.988, 23.2], [9.675, 5.492, 16.523], [4.16, 1.078, 24.497], [1.087, 9.57, 18.693], [9.958, 1.057, 15.569], [9.53, 8.057, 24.401], [0.278, 6.467, 24.705], [5.118, 10.18, 20.717], [2.699, 4.829, 22.89], [7.918, 5.498, 19.066], [5.686, 1.768, 25.505], [3.919, 4.802, 20.911], [7.622, 9.752, 21.288], [8.556, 2.987, 25.205], [6.834, 6.356, 23.307], [8.826, 4.976, 20.796], [7.944, 0.898, 23.775], [0.534, 3.043, 21.49], [4.228, 4.965, 24.399], [5.973, 6.412, 18.365], [0.526, 2.558, 16.824], [3.611, 2.704, 16.872], [7.631, 3.182, 20.768], [3.385, 3.042, 24.568], [2.545, 10.073, 21.14], [5.216, 8.269, 22.521], [2.57, 4.44, 19.341], [5.457, 6.794, 24.681], [2.638, 1.173, 22.976], [1.592, 6.492, 23.136], [4.913, 6.172, 14.948], [0.188, 1.024, 22.891], [5.917, 4.32, 25.185], [5.75, 2.382, 19.846], [5.145, 1.9, 17.824], [5.7, 0.04, 17.874], [9.071, 8.371, 21.033], [6.746, 2.835, 24.265], [0.377, 2.896, 20.238], [10.153, 3.761, 19.616], [7.057, 2.285, 20.069], [4.201, 9.268, 15.774], [0.189, 1.34, 16.484], [7.91, 6.631, 21.549], [1.285, 5.028, 17.145], [3.394, 3.007, 21.533], [0.397, 5.064, 16.209], [3.4, 1.519, 19.065], [7.281, 3.156, 13.979], [7.649, 1.286, 19.572], [3.247, 9.756, 16.202], [8.903, 4.862, 14.29], [3.027, 9.362, 12.804], [0.975, 1.968, 19.616], [9.363, 8.34, 15.048], [1.652, 6.403, 18.995], [5.086, 1.573, 14.069], [8.564, 9.12, 15.379], [0.767, 0.41, 17.283], [4.672, 6.251, 16.926], [0.574, 4.732, 15.024]]}, "structure_after_r2SCAN": {"cell_angstrom": [10.5, 10.5, 31.0], "elements": "Si Si O O Si O Si O Si Si O O O O O O Si O O Si O O Si O O O O O Si O O O O Si O O Si Si O O Si O Si Si O O Si Si O O O O O O Si O O O O O O O Si O O Si O Si Si O O Si O O O O O O Hf O Hf O O O Hf O O O O O O O Hf O O Hf O O O Hf O Hf Hf Hf Hf O Hf O Hf Hf O Hf O O O O O Hf O O Hf Hf O O Hf Hf O O O O O O O O O Hf Hf O O O Hf O Hf Hf C O C C C O O O C O O O O Dy O O O Dy O C O O O", "tags": "01010000111000011101111001001111111001100001110001010110001110011110111022211112211121111122122211112122122121122121211221212111121112221121111211111111111111111111111", "positions_angstrom": [[4.026, 0.804, 6.464], [7.257, 3.357, 12.276], [7.85, 9.579, 5.618], [7.822, 3.983, 8.934], [6.425, 9.243, 6.376], [7.815, 1.216, 8.832], [9.622, 6.257, 6.293], [5.628, 2.714, 9.112], [3.485, 7.701, 12.601], [2.458, 2.799, 10.958], [10.386, 5.628, 12.11], [0.784, 2.546, 5.773], [5.471, 4.987, 5.825], [0.204, 5.222, 5.593], [9.85, 6.064, 7.912], [8.134, 6.542, 9.939], [7.215, 2.559, 9.46], [2.448, 10.08, 10.084], [6.724, 6.075, 7.885], [7.17, 5.443, 9.248], [10.174, 4.292, 9.876], [3.474, 3.945, 10.432], [10.283, 4.102, 11.472], [9.876, 7.841, 5.946], [8.093, 5.905, 5.784], [4.816, 0.346, 11.489], [2.8, 4.302, 5.713], [1.184, 4.244, 7.786], [6.57, 6.453, 12.635], [6.083, 2.541, 16.315], [1.214, 6.312, 9.783], [2.043, 1.996, 9.611], [5.285, 8.725, 15.358], [4.716, 4.055, 9.413], [5.744, 5.174, 10.0], [3.598, 0.368, 7.998], [8.024, 10.09, 8.742], [0.747, 6.806, 11.284], [4.994, 6.643, 12.672], [4.524, 2.376, 6.308], [1.084, 0.961, 6.076], [5.212, 10.276, 5.992], [9.383, 9.387, 6.188], [8.479, 7.874, 10.79], [9.125, 3.544, 12.467], [3.151, 2.03, 12.188], [1.238, 4.073, 6.174], [2.177, 0.593, 8.786], [4.113, 4.438, 7.965], [5.632, 2.961, 12.046], [6.049, 7.687, 5.977], [3.382, 7.214, 14.236], [2.629, 0.649, 5.596], [10.074, 7.93, 11.134], [5.778, 2.933, 14.77], [6.734, 9.429, 7.978], [9.28, 9.691, 7.793], [1.032, 0.646, 7.664], [7.678, 2.43, 10.994], [1.154, 3.341, 11.72], [2.065, 7.014, 12.104], [10.432, 10.447, 5.495], [4.257, 4.004, 6.408], [4.944, 4.313, 14.683], [7.242, 5.042, 12.125], [3.595, 9.726, 11.25], [8.156, 9.323, 10.154], [0.467, 5.274, 8.806], [4.708, 1.684, 12.439], [7.533, 7.655, 12.1], [4.14, 8.213, 11.042], [6.55, 6.152, 6.291], [4.921, 9.559, 24.598], [7.387, 8.14, 23.256], [2.371, 9.683, 24.711], [10.05, 9.321, 20.242], [5.041, 7.832, 19.418], [6.968, 6.878, 16.914], [1.761, 2.632, 17.863], [9.894, 9.71, 24.754], [9.223, 1.136, 24.401], [-0.079, 7.816, 17.829], [-0.401, 7.971, 22.632], [6.917, 6.335, 14.246], [8.99, 4.474, 24.268], [7.779, 8.231, 19.072], [7.983, 9.322, 14.445], [2.431, 6.339, 20.901], [4.921, 4.932, 19.638], [9.923, 5.006, 22.512], [2.482, 6.34, 24.639], [7.411, 4.288, 23.084], [3.344, 0.94, 20.872], [-0.014, 2.799, 24.548], [7.856, 6.166, 24.729], [6.142, 9.744, 23.028], [9.699, 6.366, 19.95], [2.304, 8.091, 18.967], [4.76, 4.889, 22.556], [8.616, 6.717, 17.898], [4.951, 1.084, 22.792], [3.423, 8.226, 20.68], [3.626, 8.022, 24.15], [1.316, 2.795, 23.022], [6.255, 9.581, 19.349], [2.139, 8.049, 22.735], [1.027, 9.746, 23.105], [9.423, 5.401, 16.398], [3.678, 0.836, 24.402], [0.772, 9.348, 18.748], [9.747, 0.22, 16.033], [9.048, 7.815, 24.306], [-0.204, 6.226, 24.61], [4.708, 9.984, 20.658], [2.216, 4.587, 22.795], [7.566, 5.315, 18.936], [5.204, 1.526, 25.41], [3.465, 4.555, 20.805], [7.199, 9.518, 21.229], [8.073, 2.746, 25.11], [6.352, 6.114, 23.212], [8.455, 4.783, 20.692], [7.462, 0.656, 23.68], [0.035, 2.877, 21.412], [3.745, 4.723, 24.304], [5.624, 6.226, 18.338], [0.145, 2.234, 16.588], [3.299, 2.526, 16.731], [7.385, 2.99, 20.612], [2.902, 2.8, 24.473], [2.094, 9.825, 20.922], [4.746, 8.013, 22.431], [2.212, 4.169, 19.236], [4.974, 6.552, 24.586], [2.156, 0.931, 22.881], [1.109, 6.25, 23.041], [4.903, 6.26, 15.008], [-0.281, 0.803, 22.806], [5.434, 4.079, 25.09], [5.551, 2.25, 19.6], [4.854, 1.749, 17.653], [5.44, -0.109, 17.768], [8.644, 8.133, 20.938], [6.263, 2.593, 24.17], [0.008, 2.759, 20.14], [9.872, 3.656, 19.469], [6.817, 2.078, 19.911], [4.306, 9.366, 15.509], [0.036, 0.939, 16.612], [7.473, 6.391, 21.459], [0.937, 4.72, 17.115], [2.982, 2.762, 21.494], [0.118, 4.883, 16.134], [3.145, 1.389, 18.989], [7.253, 3.223, 13.979], [7.401, 1.014, 19.564], [3.368, 10.008, 15.713], [8.871, 5.139, 14.028], [3.058, 9.355, 12.773], [0.632, 1.816, 19.581], [9.478, 7.557, 14.303], [1.224, 6.124, 18.907], [5.074, 1.617, 14.045], [8.717, 8.45, 14.375], [1.01, 0.426, 17.462], [4.318, 6.113, 16.927], [0.372, 4.596, 14.953]]}, "notes_on_the_results": {"known_limit": "Where our DFT code holds a lanthanide's 4f shell in the core, it uses pslibrary's PAW files with an added f projector. That projector was set by agreement with VASP, so a repeat in VASP isn't wholly independent. "}, "run_times": ["melt and quench of 2 cells with the learned potential PET-MAD, 64 runs (167 atoms): 2,157 to 5,094 s each on 4 vCPUs (AMD EPYC, Intel Xeon).", "r²SCAN relaxation in our DFT code, 122 runs (167 atoms): 182 to 1,385 s each on 16 vCPUs (AMD EPYC, Intel Xeon).", "HSE06 single point in our DFT code, 4 runs (167 atoms): 470 to 719 s each on 16 vCPUs (AMD EPYC).", "r²SCAN relaxation in our DFT code (167 atoms): 643 s on 16 vCPUs (AMD EPYC)."]}